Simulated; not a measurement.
{"formula": "Bi4In2S9", "space_group": "P-3c1", "property": "point defect", "of": {"defect": "interstitial H"}, "method": {"name": "r²SCAN+rVV10 supercell at one k-point, searched from several starting structures in PBEsol, corrected for its size, and set against HSE06's band edges", "program": "VASP 6.6.1, with our DFT code for the band edges and the permittivity, and pydefect 0.10.1 for the correction", "known_error": "Hydrogen's levels were 0.07 eV from measured ones on average in eight semiconductors; formation energies were 0.5 eV off for Schottky and Frenkel pairs, nearly all in halides, and a like calculation of neutral oxygen vacancies was 0.8 eV off."}, "notes": ["Charges from +1 to −1 were calculated, in a supercell of 90 atoms whose images lie 11.9 Å apart. There, at one mean-value k-point, away from Γ, VASP relaxed twelve defect structures with PBEsol, and then, with r²SCAN+rVV10, the best at each charge that the defect held. A relaxation stops, often at its first step in the second functional, once it is predicted to gain under 4 meV more in the first or 8 meV in the second, and that gain is counted. One that runs out of steps may have up to 50 meV left. The size correction (after Kumagai and Oba) uses a static permittivity of 36 to 42 by axis.", "H₂ is taken as no richer than at 1000 K and 1 bar, and all else is at 0 K. Steam and hydrogen's other gaseous compounds are counted only as solids at 0 K, so in a crystal that hydrogen reduces easily the true formation energy is higher.", "Only its likeliest places were calculated, so a lower one may have been missed. Only the nearest neighbours are listed, so longer bonds may be left out.", "The remaining notes are on the crystal's structure and ground state.", "The ground state's band edges weren't searched for again with spin–orbit coupling, so its gap with that may be too wide. The ground state's two gaps alone don't show whether spin–orbit coupling has inverted the bands.", "Without spin–orbit coupling, the gap in r²SCAN+rVV10 of a compound of Pb, Bi or Po can be far wider than the real one, as it is in PbTe and Bi₂Te₃.", "With spin–orbit coupling a gap in r²SCAN+rVV10 is usually too narrow, unless the bands are inverted, so it needn't be nearer the real one than the gap without."], "values": {"host_band_gap_eV": 1.26, "stable_charges": [1, -1], "transition_levels": [{"charges": "+1/-1", "above_valence_band_eV": 1.03, "below_conduction_band_eV": 0.23}], "formation_energy_with_fermi_level_at_valence_band_top_eV": {"+1": 0.19, "-1": 2.25}, "formation_energy_with_fermi_level_in_mid_gap_eV": 0.82, "growth_for_these_energies": {"favours_the_defect": "most", "chemical_potentials_from_elements_at_0_K_eV": {"H": -0.71}, "in_equilibrium_with": ["H₂ gas at 1000 K and 1 bar"]}}, "structure": {"cell": {"a": 6.896, "c": 18.559}, "sites": [["Bi", "4d", "1/3", "2/3", 0.02], ["Bi", "4d", "1/3", "2/3", 0.3137], ["In", "4c", 0, 0, 0.1509], ["S", "6f", 0.2833, 0, 0.25], ["S", "12g", 0.0316, 0.348, 0.9142]], "relaxed_in": "r²SCAN+rVV10", "starting_structure": "a calculated one from the Alexandria database"}, "ground_state": {"method": "r²SCAN+rVV10", "program": "our DFT code", "energy_above_hull_meV_per_atom": 69, "magnetic_order": "none"}, "notes_on_the_results": {"notes": ["Aligned by the mean electrostatic potential, HSE06's valence-band top lies 0.22 eV below r²SCAN+rVV10's, and its conduction-band bottom 0.08 eV above r²SCAN+rVV10's, whose gap is 0.96 eV with the supercell's settings. These values leave out spin–orbit coupling, which narrows the ground state's gap by 0.34 eV. Unless it is said below, a deep level stays put while those edges move, so its depth changes by that edge's shift.", "The level (+1/−1) takes more than one electron at once (negative U), and there the charge 0 lies 0.22 eV higher by a hydrogen-like estimate.", "At a charge of +1, it has 1 S at 1.33 Å. At a charge of −1, it has 1 Bi at 1.87 Å, and one Bi atom has moved 0.8 Å towards it."]}, "run_times": {"this_property": ["Our DFT code, r²SCAN single point (30 atoms, 36 k-points): 43 s on 4 vCPUs (Intel Xeon Platinum 8259CL).", "Our DFT code, r²SCAN single point (30 atoms, 72 k-points): 13 s on 16 vCPUs (AMD EPYC).", "Our DFT code, r²SCAN single point with band energies, 2 runs (30 atoms, 36 k-points): 11 s (bands at 4 k-points) and 26 s (bands at 48 k-points) on 16 vCPUs (AMD EPYC).", "Our DFT code, HSE06 single point (30 atoms, 36 k-points): 3.1 min on 32 vCPUs (AMD EPYC).", "Our DFT code, r²SCAN single point with band energies (30 atoms, 36 k-points, bands at 4 k-points): 18 s on 4 vCPUs (AMD EPYC 9R45).", "Our DFT code, r²SCAN DFPT Γ-point phonons, permittivity and Born charges with their ground state (30 atoms, 36 k-points, further k-points of its own for the field's response): 11 s on one H100 GPU.", "pydefect, finite-size charge corrections, 15 runs: 2 to 4 s each on 4 vCPUs, summing to 39 s.", "Its runs, timed or not, include those on the perfect crystal, and any on an element, but not those behind its hull of competing phases."]}}